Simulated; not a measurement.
{"capacitor": "A film of polar (Pca2₁) Hf₀.₅Zr₀.₅O₂ (001), 8 cation planes thick, at the polar bulk's lattice, between Ta-ended TaN(111) electrodes, with 1/2 N added for each outermost cation at the top face", "model": "It's a periodic stack at 0 K, which starts as one domain with abrupt, coherent interfaces, though the search may move their outermost anions. One slab of the electrode joins the film's top to the next image's bottom, which shorts the capacitor. The cell's area is 79.2 Å², each plane has 6 of the film's cations, and the electrodes are strained onto it. The alloy is one ordered arrangement, with the same composition in every layer, so its gap can differ from a random alloy's. Unless a change is named, the film starts stoichiometric, with each face ending in half of a plane of O, one for each outermost cation. Polarisation is counted from the cubic fluorite's, with every O kept between its two planes of cations.", "method": "Plane-wave PAW DFT in VASP 6.6.1 at 520 eV, with 2 irreducible k-points, Gaussian smearing of 0.15 eV and no spin. For each face the learned potential PET-MAD proposed structures, from a basin-hopping search of the registry and the outermost atoms' places, at one orientation of the electrode. Where it found several low ones, they were ranked by three DFT steps each, in a film of 6 cation planes whose middle was held as in the bulk. The whole stack's atoms and its third cell vector were then relaxed in r²SCAN+rVV10, with PET-MAD proposing the steps. Every other method is a single point on that structure. A barrier is the distance from the Fermi level to the film's band edge, extrapolated to its outermost cations along the straight line of the electrostatic potential at its middle's atoms, whose slope is the field. In a polar (001) fluorite that line is fitted with a tail from each face, which falls to 31% a plane, so its field is the one that the middle would have without the faces' distortions. r²SCAN+rVV10's edges are those of a crystal that repeats the film's middle, on a Γ-centred mesh and without spin–orbit coupling. Each other method's edges are those, moved by its difference from r²SCAN+rVV10 in the bulk. r²SCAN+rVV10, PBEsol, LDA and RPBE, whose gaps are too small, are each self-consistent in the whole stack, as is TASK, whose gap is wider. The values with HSE06's edges keep r²SCAN+rVV10's potential and Fermi level in the stack. The polarisation is the Berry phase of the crystal that repeats the middle, and the displacement field adds the electrons' response to the film's field, by PBEsol's optical permittivity. A layer's offset is null where it lacks a fifth or more of the bulk's anions. A contact is a pair within 1.2 times the sum of its covalent radii, and isn't a bond where anions lie between two metals.", "known_errors": "These ideal interfaces miss our marks against measured ones, which are rough, oxidised and full of defects. Our 52 barriers with HSE06's edges are a mean of 0.6 eV (28%) off, counting three that we couldn't calculate as wholly wrong, and their changes between electrodes 0.47 eV (94%), with 71% of signs right. In GaN the Fermi level always came out too near the valence band, by up to 1.2 eV. In our own tests, HSE06 in the whole stack differed from its edges alone by a mean of 0.15 eV, and by up to 0.7 (25%). An electrode twice as thick moved two stacks' barriers by up to 0.07 eV (3%), and Quantum ESPRESSO matched VASP's PBEsol barriers to a mean of 0.01 eV (under 1%). The barriers' changes on switching also miss our mark. Eight are a mean of 0.7 eV (130%) from measured ones, which is worse than guessing no change. SrRuO₃'s screening length on BaTiO₃ is 2.1 and 3.4 times two measured ones. An electrode twice as thick moved two stacks' changes by 0.05 eV (14 and 10%). The four built-in voltages that we checked against measurements were a mean of 1.3 V (about 190%) off, and two had the wrong sign. These energies have no measured values to be checked against. Faces of nearly the same energy can have very different barriers, and the search can miss a lower one. Between HfO₂, Hf₀.₅Zr₀.₅O₂ and ZrO₂ on one electrode, beyond the usual shift between those films, 30% of the barriers differed by over 0.25 eV (14% of their mean), and the worst by 2.5 eV, which can reverse the change on switching. So such a difference may come from the face that was found, and not from the film or electrode.", "numerical_checks": {"polarised_upwards": "The relaxation took 21 DFT points, and left a largest force of 0.041 eV/Å. With the faces' tails fitted, r²SCAN+rVV10's voltage across the film, as the top's barrier less the bottom's, is -0.10 V, where a plain line gives 0.21. A single point with spin ended with moments of up to 0.16 µB, on Zr, and an energy 0.034 eV a cell lower. A finer k-mesh moves PBEsol's barriers by up to 0.005 eV (0.1% of its gap), and the voltage across the film from -0.139 to -0.132 V (by 5%). Spin moves r²SCAN+rVV10's barriers by up to 0.040 eV (0.9% of its gap), and the voltage across the film from -0.099 to -0.056 V (by 43%).", "polarised_downwards": "The relaxation took 7 DFT points, and left a largest force of 0.019 eV/Å. With the faces' tails fitted, r²SCAN+rVV10's voltage across the film, as the top's barrier less the bottom's, is -0.79 V, where a plain line gives -0.61. A single point with spin ended with no moment over 0.05 µB. A finer k-mesh moves PBEsol's barriers by up to 0.016 eV (0.4% of its gap), and the voltage across the film from -0.720 to -0.708 V (by 2%)."}, "doubts": ["Some of these results are doubtful; see the notes after them."], "the_film's_bulk": {"lattice": "stress-free", "atoms_in_its_cell": 12, "that_cell's_r²SCAN+rVV10_edges_A": [5.245, 5.035, 5.057], "angles_deg": [90.0, 90.0, 90.0], "gaps_eV": {"r²SCAN+rVV10": 4.59, "PBEsol": 4.03, "LDA": 3.97, "RPBE": 4.14, "TASK": 5.33, "HSE06": 5.75}, "the_polar_phase's_r²SCAN+rVV10_polarisation_across_the_film_uC_per_cm2": 54.7, "its_PBEsol_optical_permittivity": 5.22}, "the_electrodes": {"crystal": "rock-salt TaN", "face": "Ta-ended TaN(111)", "r²SCAN+rVV10_bulk_a_b_c_A": [4.387, 4.387, 4.387], "principal_strains_to_fit_the_film_percent": [-2.4, -2.6], "atomic_planes": 7, "atoms_in_its_first_plane": {"Ta": 10}}, "on_switching": {"about": "Each polarity has its own lowest interfaces, so these include any change in their bonding or registry, which a real electrode may not follow. The effective screening length is ε₀ times the barrier's change over the displacement field's, and is negative where that bonding outweighs the imperfect screening.", "the_bottom_electrode": {"electron_barrier_with_the_polarisation_pointing_away_less_towards_it_eV": {"r²SCAN+rVV10": -0.76, "PBEsol": -0.68, "LDA": -0.68, "RPBE": -0.7, "TASK": -0.84, "the_methods_agree_in_sign": "yes", "PBEsol_on_a_finer_k-mesh": -0.69, "r²SCAN+rVV10_with_spin": -0.8}, "r²SCAN+rVV10_effective_screening_length_A": -0.057}, "the_top_electrode": {"electron_barrier_with_the_polarisation_pointing_away_less_towards_it_eV": {"r²SCAN+rVV10": 0.06, "PBEsol": 0.1, "LDA": 0.11, "RPBE": 0.08, "TASK": 0.01, "the_methods_agree_in_sign": "too close to tell", "PBEsol_on_a_finer_k-mesh": 0.11, "r²SCAN+rVV10_with_spin": 0.06}, "r²SCAN+rVV10_effective_screening_length_A": 0.005}, "built-in_voltage_as_the_top's_electron_barrier_less_the_bottom's_interpolated_to_no_displacement_field_V": {"r²SCAN+rVV10": -0.42, "PBEsol": -0.41, "LDA": -0.4, "RPBE": -0.41, "TASK": -0.4, "the_methods_agree_in_sign": "yes"}, "mean_of_the_two_electron_barriers_upwards_less_downwards_eV": {"r²SCAN+rVV10": -0.41, "PBEsol": -0.39, "LDA": -0.4, "RPBE": -0.39, "TASK": -0.43, "the_methods_agree_in_sign": "yes"}, "energy_polarised_upwards_less_downwards_J_per_m2": {"r²SCAN+rVV10": 0.54, "PBEsol": 0.53, "LDA": 0.49, "RPBE": 0.54, "the_methods_agree_in_sign": "yes", "PBEsol_on_a_finer_k-mesh": 0.53, "r²SCAN+rVV10_with_spin": 0.53}, "r²SCAN+rVV10_voltage_on_the_top_electrode_that_would_make_both_equally_stable_to_first_order_V": -0.46}, "what_the_change_does": {"about": "These are against the same capacitor with no change. The changed face was searched afresh, so they include any change in its reconstruction or registry, which can outweigh a small change's own effect. The N comes from N₂ at 0 K, with no zero-point energy or correction of the molecule's binding.", "without_the_change": "It stays polar, with 112% of the bulk's polarisation across its middle.", "polarised_upwards": {"outcome": "It stays polar, with 100% of the bulk's polarisation across its middle, though at a face it became distorted.", "shift_of_the_top's_electron_barrier_eV": {"r²SCAN+rVV10": -0.87, "PBEsol": -0.83, "LDA": -0.84, "RPBE": -0.84, "TASK": -0.88, "the_methods_agree_in_sign": "yes"}, "energy_of_the_change_eV_for_each_atom_added": {"r²SCAN+rVV10": -3.28, "PBEsol": -3.04, "LDA": -3.49, "RPBE": -2.41, "the_methods_agree_in_sign": "yes", "PBEsol_on_a_finer_k-mesh": -3.05, "r²SCAN+rVV10_with_spin": -3.29}}, "polarised_downwards": {"outcome": "It stays polar, with 112% of the bulk's polarisation across its middle.", "shift_of_the_top's_electron_barrier_eV": {"r²SCAN+rVV10": 0.03, "PBEsol": 0.03, "LDA": 0.04, "RPBE": 0.03, "TASK": 0.07, "the_methods_agree_in_sign": "too close to tell"}, "energy_of_the_change_eV_for_each_atom_added": {"r²SCAN+rVV10": -4.17, "PBEsol": -3.91, "LDA": -4.3, "RPBE": -3.3, "the_methods_agree_in_sign": "yes", "PBEsol_on_a_finer_k-mesh": -3.92, "r²SCAN+rVV10_with_spin": -4.16}}}, "polarised_upwards": {"outcome": "It stays polar, with 100% of the bulk's polarisation across its middle, though at a face it became distorted.", "between_the_outermost_cation_planes_A": 17.4, "barriers_at_the_bottom_and_top_eV": {"HSE06's edges on r²SCAN+rVV10's line-up": {"for_electrons": [1.51, 1.41], "for_holes": [4.24, 4.34]}, "r²SCAN+rVV10": {"for_electrons": [1.08, 0.99], "for_holes": [3.51, 3.61]}, "PBEsol": {"for_electrons": [0.9, 0.76], "for_holes": [3.13, 3.27]}, "LDA": {"for_electrons": [0.86, 0.72], "for_holes": [3.11, 3.25]}, "RPBE": {"for_electrons": [0.95, 0.82], "for_holes": [3.19, 3.31]}, "TASK": {"for_electrons": [1.34, 1.32], "for_holes": [3.98, 4.0]}, "PBEsol_on_a_finer_k-mesh": {"for_electrons": [0.89, 0.76], "for_holes": [3.13, 3.26]}, "r²SCAN+rVV10_with_spin": {"for_electrons": [1.04, 0.99], "for_holes": [3.55, 3.6]}}, "upward_field_in_the_film_MV_per_cm": {"r²SCAN+rVV10": -0.6, "PBEsol": -0.8, "LDA": -0.8, "RPBE": -0.7, "TASK": -0.1}, "r²SCAN+rVV10_in_the_middle": {"upward_polarisation_of_its_structure_at_no_field_uC_per_cm2": 54.5, "upward_displacement_field_uC_per_cm2": 54.2, "strain_across_the_film_percent": 0.1}, "r²SCAN+rVV10_cation_planes_from_the_bottom": {"height_A": [0.0, 2.49, 5.02, 7.55, 10.08, 12.62, 15.09, 17.4], "cations'_offset_above_their_layer's_anions_A": [null, 0.27, 0.28, 0.29, 0.28, 0.28, 0.15, null], "that_offset_in_the_bulk_A": [0.29, 0.29, 0.29, 0.29, 0.29, 0.29, 0.29, 0.29], "states_at_the_Fermi_level_per_eV_and_cation": [0.28, 0.015, 0.0016, 0.0002, 0.00066, 0.017, 0.031, 0.11], "nearest_phase_of_each_pair_of_neighbouring_layers": ["polar upwards", "polar upwards", "polar upwards", "polar upwards", "polar upwards", "polar upwards", "distorted"], "cations'_mean_Bader_charge_e": [2.29, 2.66, 2.67, 2.67, 2.67, 2.61, 2.46, 2.34]}, "r²SCAN+rVV10_interfaces": {"bottom": {"outermost_cations_to_the_electrode's_first_plane_A": 2.8, "that_plane's_buckling_A": 0.11, "outermost_non-metals'_heights_beyond_those_cations_A": {"O": [1.42, 1.43, 1.46, 1.51, 1.54, 1.57]}, "contacts_from_the_film_to_the_electrode": [{"pair": "O–Ta", "per_nm2": 22.7, "shortest_and_mean_A": [2.11, 2.19]}, {"pair": "Hf–Ta", "per_nm2": 12.6, "shortest_and_mean_A": [2.92, 3.45]}, {"pair": "Zr–Ta", "per_nm2": 13.9, "shortest_and_mean_A": [2.98, 3.46]}], "Bader_charge_of_the_electrode's_nearer_half_e_per_nm2": 5.11, "outermost_non-metals'_mean_Bader_charges_e": {"O": -1.35}, "search": "PET-MAD relaxed 192 structures, and DFT tried 3. In J/m² over the chosen one they had 0.03, 0.00, 0.03 in r²SCAN+rVV10, roughly, and -0.04, 0.00, 0.06 on PET-MAD."}, "top": {"outermost_cations_to_the_electrode's_first_plane_A": 2.79, "that_plane's_buckling_A": 0.27, "outermost_non-metals'_heights_beyond_those_cations_A": {"N": [1.37, 1.43, 1.44], "O": [1.4, 1.53, 1.54, 1.58, 1.6, 1.61]}, "contacts_from_the_film_to_the_electrode": [{"pair": "N–Ta", "per_nm2": 11.4, "shortest_and_mean_A": [2.09, 2.21]}, {"pair": "O–Ta", "per_nm2": 22.7, "shortest_and_mean_A": [2.11, 2.17]}, {"pair": "Zr–Ta", "per_nm2": 13.9, "shortest_and_mean_A": [2.97, 3.55]}, {"pair": "Hf–Ta", "per_nm2": 11.4, "shortest_and_mean_A": [3.04, 3.3]}], "the_film_is_reconstructed_here": "Its atoms under the outermost cations lie up to 1.0 Å from the bulk's sites.", "Bader_charge_of_the_electrode's_nearer_half_e_per_nm2": 9.38, "outermost_non-metals'_mean_Bader_charges_e": {"N": -1.73, "O": -1.33}, "search": "PET-MAD relaxed 192 structures, and DFT tried 3. In J/m² over the chosen one they had 0.00, 0.13, 0.18 in r²SCAN+rVV10, roughly, and 0.00, 0.24, 0.24 on PET-MAD."}}, "r²SCAN+rVV10_structure": {"formula": "O96Hf24Zr24N33Ta40", "cell_A": [[5.245, 0.0, 0.0], [0.005, 15.105, 0.0], [0.11, -5.467, 31.29]], "only_these_atoms_are_printed": "those from 0.7 Å inside the outermost cations' planes to 3.7 Å outside", "atoms_x_y_z_A": "Ta 3.43 7.73 -2.85; Ta 3.32 10.76 -2.84; Ta 3.37 4.76 -2.82; Ta 0.73 9.24 -2.80; Ta 0.76 0.21 -2.80; Ta 3.44 1.75 -2.80; Ta 0.78 6.28 -2.79; Ta 3.42 13.78 -2.78; Ta 0.77 3.21 -2.76; Ta 0.71 12.30 -2.75; O 4.18 9.29 -1.57; O 4.33 6.21 -1.54; O 4.20 12.14 -1.51; O 1.51 10.76 -1.46; O 4.25 3.40 -1.43; O 1.51 4.72 -1.42; Zr 2.55 12.56 -0.07; Hf 5.15 15.06 -0.02; Zr 2.51 2.48 -0.02; Zr 2.56 7.52 -0.01; Hf 5.12 4.92 0.04; Hf 0.02 10.01 0.08; Zr 2.40 15.06 17.24; Zr 2.34 5.12 17.27; Hf 5.15 12.14 17.36; Hf 0.07 7.66 17.38; Hf 0.02 2.31 17.54; Zr 2.50 9.89 17.63; N 3.65 11.48 18.77; O 3.70 8.24 18.80; N 1.01 0.86 18.83; N 1.09 6.57 18.84; O 1.01 3.76 18.93; O 0.97 13.04 18.94; O 3.70 2.31 18.99; O 3.57 14.50 19.00; O 3.61 5.23 19.02; Ta 4.57 9.88 20.04; Ta 1.90 8.25 20.06; Ta 1.90 11.45 20.08; Ta 4.53 6.78 20.22; Ta 4.46 12.92 20.22; Ta 1.85 14.45 20.24; Ta 1.90 2.30 20.25; Ta 1.89 5.28 20.28; Ta 4.51 0.81 20.28; Ta 4.50 3.81 20.31"}}, "polarised_downwards": {"outcome": "It stays polar, with 112% of the bulk's polarisation across its middle.", "between_the_outermost_cation_planes_A": 17.62, "barriers_at_the_bottom_and_top_eV": {"HSE06's edges on r²SCAN+rVV10's line-up": {"for_electrons": [2.26, 1.47], "for_holes": [3.52, 4.31]}, "r²SCAN+rVV10": {"for_electrons": [1.84, 1.05], "for_holes": [2.79, 3.58]}, "PBEsol": {"for_electrons": [1.58, 0.86], "for_holes": [2.48, 3.2]}, "LDA": {"for_electrons": [1.54, 0.83], "for_holes": [2.47, 3.18]}, "RPBE": {"for_electrons": [1.65, 0.91], "for_holes": [2.52, 3.27]}, "TASK": {"for_electrons": [2.19, 1.34], "for_holes": [3.17, 4.02]}, "PBEsol_on_a_finer_k-mesh": {"for_electrons": [1.58, 0.87], "for_holes": [2.48, 3.19]}}, "upward_field_in_the_film_MV_per_cm": {"r²SCAN+rVV10": -4.5, "PBEsol": -4.1, "LDA": -4.0, "RPBE": -4.2, "TASK": -4.8}, "r²SCAN+rVV10_in_the_middle": {"upward_polarisation_of_its_structure_at_no_field_uC_per_cm2": -61.2, "upward_displacement_field_uC_per_cm2": -63.3, "strain_across_the_film_percent": -0.4}, "r²SCAN+rVV10_cation_planes_from_the_bottom": {"height_A": [0.0, 2.51, 5.01, 7.53, 10.05, 12.58, 15.11, 17.62], "cations'_offset_above_their_layer's_anions_A": [null, -0.32, -0.33, -0.32, -0.32, -0.32, -0.3, null], "that_offset_in_the_bulk_A": [-0.29, -0.29, -0.29, -0.29, -0.29, -0.29, -0.29, -0.29], "states_at_the_Fermi_level_per_eV_and_cation": [0.17, 0.0074, 0.00063, 4.8e-05, 3.7e-05, 0.00028, 0.002, 0.051], "cations'_mean_Bader_charge_e": [2.16, 2.66, 2.67, 2.67, 2.67, 2.67, 2.67, 2.53]}, "r²SCAN+rVV10_interfaces": {"bottom": {"outermost_cations_to_the_electrode's_first_plane_A": 2.55, "that_plane's_buckling_A": 0.39, "outermost_non-metals'_heights_beyond_those_cations_A": {"O": [0.26, 0.29, 0.52, 0.53, 0.9, 1.02]}, "contacts_from_the_film_to_the_electrode": [{"pair": "O–Ta", "per_nm2": 10.1, "shortest_and_mean_A": [2.0, 2.13]}, {"pair": "Zr–Ta", "per_nm2": 15.1, "shortest_and_mean_A": [2.9, 3.31]}, {"pair": "Hf–Ta", "per_nm2": 15.1, "shortest_and_mean_A": [2.91, 3.35]}], "Bader_charge_of_the_electrode's_nearer_half_e_per_nm2": 1.42, "outermost_non-metals'_mean_Bader_charges_e": {"O": -1.32}, "search": "PET-MAD relaxed 192 structures, and DFT tried 4. In J/m² over the chosen one they had 0.05, 0.47, 0.44, 0.00 in r²SCAN+rVV10, roughly, and -0.09, -0.09, -0.05, 0.00 on PET-MAD."}, "top": {"outermost_cations_to_the_electrode's_first_plane_A": 2.91, "that_plane's_buckling_A": 0.1, "outermost_non-metals'_heights_beyond_those_cations_A": {"N": [1.51, 1.52, 1.56], "O": [1.57, 1.62, 1.64, 1.67, 1.67, 1.67]}, "contacts_from_the_film_to_the_electrode": [{"pair": "O–Ta", "per_nm2": 22.7, "shortest_and_mean_A": [2.12, 2.17]}, {"pair": "N–Ta", "per_nm2": 11.4, "shortest_and_mean_A": [2.18, 2.21]}, {"pair": "Hf–Ta", "per_nm2": 11.4, "shortest_and_mean_A": [3.08, 3.49]}, {"pair": "Zr–Ta", "per_nm2": 11.4, "shortest_and_mean_A": [3.1, 3.46]}], "Bader_charge_of_the_electrode's_nearer_half_e_per_nm2": 9.66, "outermost_non-metals'_mean_Bader_charges_e": {"N": -1.71, "O": -1.33}, "search": "Of 192 structures relaxed on PET-MAD, no other was distinct and low enough to try in DFT."}}, "r²SCAN+rVV10_structure": {"formula": "O96Hf24Zr24N33Ta40", "cell_A": [[5.245, 0.0, 0.0], [0.005, 15.105, 0.0], [-0.763, -7.468, 31.192]], "only_these_atoms_are_printed": "those from 0.7 Å inside the outermost cations' planes to 3.7 Å outside", "atoms_x_y_z_A": "Ta 1.07 7.48 -2.69; Ta 1.00 1.46 -2.68; Ta 3.53 5.95 -2.67; Ta 3.69 14.97 -2.65; Ta 1.07 10.44 -2.60; Ta 3.54 8.95 -2.54; Ta 1.04 13.49 -2.50; Ta 3.66 12.03 -2.49; Ta 3.41 2.96 -2.35; Ta 0.76 4.41 -2.30; O 0.89 8.93 -1.02; O 3.59 13.77 -0.90; O 1.03 13.86 -0.53; O 3.56 8.67 -0.52; O 3.27 3.07 -0.29; O 0.70 4.32 -0.26; Zr 2.40 0.23 -0.08; Hf 5.07 7.38 -0.05; Zr 2.45 10.25 0.01; Zr 2.63 5.03 0.01; Hf 5.19 2.44 0.04; Hf 4.98 12.46 0.07; O 1.86 9.12 16.93; O 1.89 14.28 16.95; Hf 0.10 5.14 17.55; Zr 2.70 2.49 17.56; Zr 2.81 12.64 17.57; Hf 0.14 10.04 17.59; Hf 0.23 0.15 17.68; Zr 3.02 7.59 17.79; N 1.32 1.52 19.14; N 4.00 6.03 19.14; N 3.99 9.08 19.18; O 3.95 0.02 19.19; O 1.39 7.54 19.24; O 3.93 12.03 19.26; O 1.29 10.55 19.29; O 3.83 3.01 19.29; O 1.21 4.56 19.30; Ta 2.16 15.10 20.48; Ta 4.81 1.51 20.51; Ta 4.84 7.55 20.51; Ta 4.79 13.60 20.52; Ta 2.20 6.04 20.54; Ta 4.76 4.54 20.56; Ta 2.22 9.06 20.56; Ta 4.80 10.56 20.57; Ta 2.11 3.01 20.57; Ta 2.18 12.06 20.58"}}, "notes_on_the_results": {"doubts": ["With the film polarised upwards, the bottom electrode's plane 1, counted from the film, slid over the next by 1.7 Å, out of its crystal's stacking.", "With the film polarised upwards, the top electrode's plane 1, counted from the film, slid over the next by 1.7 Å, out of its crystal's stacking.", "With the film polarised downwards, the top electrode's plane 1, counted from the film, slid over the next by 1.7 Å, out of its crystal's stacking.", "In the capacitor that it's compared with, the bottom electrode's plane 1, counted from the film, slid over the next by 1.7 Å, out of its crystal's stacking."]}, "run_times": ["r²SCAN+rVV10 relaxation of the film's bulk crystal in VASP (12 atoms): 974 s on 32 vCPUs (AMD EPYC).", "r²SCAN+rVV10, PBEsol, LDA, RPBE, TASK band edges of the film's bulk crystal in VASP (12 atoms): 110 s on 32 vCPUs (AMD EPYC).", "HSE06 band edges of the film's bulk crystal in VASP (12 atoms): 2,856 s on 32 vCPUs (AMD EPYC).", "r²SCAN+rVV10 Berry phases and PBEsol optical permittivity of the film's bulk crystal in VASP (12 atoms): 1,084 s on 32 vCPUs (AMD EPYC).", "r²SCAN+rVV10 relaxation of an electrode's bulk crystal in VASP (8 atoms): 528 s on 16 vCPUs (AMD EPYC).", "r²SCAN+rVV10 relaxation and single points of a molecule in VASP (2 atoms): 178 s on 16 vCPUs (AMD EPYC).", "search for an interface's structure with the learned potential PET-MAD, 4 runs (142 to 145 atoms): 635 to 786 s each on 32 vCPUs (AMD EPYC, Intel Xeon).", "first relaxation of a capacitor with the learned potential PET-MAD, 12 runs (178 to 217 atoms): 24 to 48 s each on 8 vCPUs (AMD EPYC, Intel Xeon).", "r²SCAN+rVV10 relaxation of a capacitor in VASP, with steps from PET-MAD, 14 runs (178 to 217 atoms): 2,702 to 7,979 s each on 32 vCPUs (AMD EPYC).", "r²SCAN+rVV10 single point of a capacitor in VASP, with Bader charges by critic2, 3 runs (214 to 217 atoms): 1,119 to 2,798 s each on 32 vCPUs (AMD EPYC, Intel Xeon).", "PBEsol, LDA, RPBE single points of a capacitor in VASP, 3 runs (214 to 217 atoms): 1,469 to 2,281 s each on 32 vCPUs (AMD EPYC, Intel Xeon).", "PBEsol single point of a capacitor in VASP, 3 runs (214 to 217 atoms): 1,449 to 2,198 s each on 32 vCPUs (AMD EPYC, Intel Xeon).", "r²SCAN+rVV10 single point of a capacitor with spin in VASP, 3 runs (214 to 217 atoms): 3,561 to 5,854 s each on 32 vCPUs (AMD EPYC, Intel Xeon).", "TASK single point of a capacitor in VASP, 3 runs (214 to 217 atoms): 1,673 to 2,345 s each on 32 vCPUs (AMD EPYC, Intel Xeon).", "r²SCAN+rVV10 band edges and Berry phase of a crystal that repeats the film's middle in VASP, 3 runs (12 atoms): 87 to 333 s each on 32 vCPUs (AMD EPYC)."]}